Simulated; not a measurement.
{"formula": "NpN", "space_group": "Fm-3m", "property": "relaxed structure and formation energy", "method": {"name": "r²SCAN", "program": "dft", "known_error": "On compounds of Pa to Cm in our tests, with or without rVV10, it missed over 50 measured formation enthalpies by 0.07 to 0.08 eV per atom and 147 volumes by 2.2% on average."}, "notes": ["A learned potential took the relaxation's first steps, and DFT finished it. No distortion of lower symmetry was looked for, except any that an order of spins or orbitals brings, so the crystal may be unstable against one.", "In our tests the cohesive energies of Th to Cm missed by up to 1 eV per atom.", "The states at the Fermi level are averaged over about 0.1 eV.", "The formation energy is relative to α-Np and N₂ molecules.", "A partly filled 5f shell has several states in r²SCAN, and a calculation can end in one that is up to 0.1 eV per atom above the lowest, with another gap and another ranking of the magnetic orders. In our tests, r²SCAN's volumes for metals with moments on uranium, plutonium or americium ran from 6% too small to 15% too large.", "The moments on neptunium are the spins alone, without the orbital moment, which opposes the spin and is usually as large or larger. The real moments on neptunium, and their order, may be quite different, and in many such metals they vanish.", "Neptunium has no stable isotope, so this crystal is radioactive.", "Spin–orbit coupling, which is left out, splits the 5f bands of neptunium, and DFT can miss strong correlation in them, so the real states at the Fermi level may be quite different.", "r²SCAN can give a metal moments that are too large, or that the real one lacks, and can choose the wrong order."], "caution": "Some of these results are doubtful; see the notes after them.", "structure": {"cell": {"a": 4.988}, "sites": [["Np", "4a", 0, 0, 0], ["N", "4b", 0.5, 0.5, 0.5]], "relaxed_in": "r²SCAN", "before_relaxation": {"source": "a calculated one from the Materials Project", "space_group": "Fm-3m", "cell": {"a": 4.953}, "sites": [["Np", "4a", 0, 0, 0], ["N", "4b", 0.5, 0.5, 0.5]]}}, "values": {"formation_energy_eV_per_atom": -1.572, "cohesive_energy_eV_per_atom": 6.15, "band_gap_eV": 0.0, "states_at_fermi_level_per_eV_per_atom": 0.61, "unenhanced_sommerfeld_coefficient_mJ_per_K2_per_mol_of_atoms": 1.43, "density_g_per_cm3": 13.43, "volume_Å3_per_atom": 15.52, "magnetic_order": "ferromagnetic", "kind_of_order_is_decided_in_this_method": true, "net_moment_μB_per_formula_unit": 3.72, "dimensions_of_bonding": 3, "is_polar": false, "nearest_neighbours_Å": {"Np–N": 2.49}, "neighbours": {"Np": "6 N at 2.49 Å and 12 Np at 3.53 Å [NpN₆ octahedron]", "N": "6 Np at 2.49 Å"}}, "measured": ["The measured magnetic order is ferromagnetic, on a polycrystal, at low temperature (Aldred et al., Physical Review B, 1974).", "The measured ordered moment of its Np atoms is 1.4 μB, on a polycrystal (Aldred et al., Physical Review B, 1974). In Np the orbital moment opposes the spin and is often the larger, so the measured moment can't be compared with a calculated spin, and any nearness of the two is chance.", "The measured Curie temperature is 87 K, on a polycrystal (Aldred et al., Physical Review B, 1974).", "A real order can be non-collinear, or repeat over a longer distance than any of the few arrangements that are calculated.", "An ordered moment that is measured by neutrons includes the orbital part, and in an antiferromagnet is lowered by zero-point fluctuations of the spins, while a calculated one is the spin within a sphere.", "Measured: band gap 0 eV (NaCl type, metallic, no gap).", "Measured: density 14.191 g/cm³ (X-ray density).", "Measured: density 14.19 g/cm³ (cubic).", "Measured: density 14.2 g/cm³ (X-ray density).", "Measured: formation enthalpy -305 kJ/mol (298.15 K, assessed value, from vaporisation data near 2000 K, vapour pressure measurements).", "Measured: saturation moment per atom 0.7 μB (NaCl type)."], "notes_on_the_results": {"notes": ["No energy above the hull was calculated in this method.", "An order of the f orbitals strains the crystal by up to 1.6%, which is averaged out in the structure that is given.", "The f electrons can settle in several states here, and a plain start needn't reach the lowest. So after a first relaxation and search of the magnetic orders, the DFT code searched for it, on coarse settings and with no symmetry imposed. The r²SCAN structure and order were then found again, starting from that search's orbitals, which may have less symmetry than the structure that is given. A lower state may still exist, as in a larger cell. Each search of the orbitals was also tried with a negligible U, of 10⁻⁶ eV, which can change where it ends. The crystal isn't compared with competing phases, since their orbitals weren't searched in that way. The ground state wasn't run with spin–orbit coupling, since such a run can't be started from chosen orbitals here."]}, "run_times": {"relaxation_and_ground_state": ["r²SCAN single point, 24 runs (spin-polarised): from 4 s (2 atoms, 7×7×7 k-mesh) to 31 min (4 atoms, 3,420 k-points) on 4 vCPUs, summing to 2.7 h.", "r²SCAN single point, 3 runs (spin-polarised): from 16 s (8 atoms, 1,024 k-points, light settings) to 10 min (4 atoms, 1,323 k-points, light settings) on 16 vCPUs, summing to 11 min.", "r²SCAN single point, 2 runs (2 atoms, spin-polarised): 33 s (8×8×8 k-mesh) and 19 min (20×20×20 k-mesh) on 8 vCPUs (Intel Xeon).", "r²SCAN relaxation, 10 runs (spin-polarised): from 38 s (2 atoms, 15×15×15 k-mesh, 8 steps) to 60 min (4 atoms, 4,000 k-points, 5 steps) on 4 vCPUs (Intel Xeon), summing to 3.7 h.", "r²SCAN relaxation, 6 runs (spin-polarised): from 37 s (4 atoms, 784 k-points, 6 steps) to 1.8 h (8 atoms, 324 k-points, 23 steps) on 16 vCPUs, summing to 3.5 h.", "r²SCAN search for the lowest filling of the orbitals, 2 runs (2 atoms, 4×4×4 k-mesh, spin-polarised, light settings): 6 to 12 s each on 8 vCPUs (Intel Xeon).", "r²SCAN search for the lowest filling of the orbitals, 4 runs (spin-polarised, light settings): from 24 s (2 atoms, 80 k-points) to 54 s (4 atoms, 60 k-points) on 4 vCPUs (Intel Xeon), summing to 2.4 min.", "r²SCAN relaxation, with its SCF unconverged (8 atoms, 324 k-points, spin-polarised, 2 steps): 60 min on 4 vCPUs (Intel Xeon).", "r²SCAN single point with band energies (2 atoms, 20×20×20 k-mesh, bands at 1,170 k-points, spin-polarised): 10 min on 4 vCPUs (Intel Xeon).", "Together these used 92 vCPU-hours."]}}